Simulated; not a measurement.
{"formula": "FeC3O3Se", "space_group": "P-1", "property": "relaxed structure and formation energy", "method": {"name": "r²SCAN+rVV10", "program": "dft", "known_error": "On crystals of molecules or chains in our tests, it missed measured formation enthalpies by 0.07 eV per atom and volumes by 3% on average. Its competing phases and elements may have used any of our builds. Put on one zero, their energies agreed within 0.13 meV per atom in nine of ten, but about one magnetic run in fifty ended in another state."}, "notes": ["The hull is built from a list of measured and predicted phases of these elements, in the same method. Most of those were relaxed by a learned potential and then loosely by DFT, which in a few left the potential's cell as it was.", "In our tests the cohesive energies of 22 transition metals missed by 0.4 eV per atom on average, and a compound carries its elements' errors in proportion.", "The cohesive energy is relative to free atoms, and not to free molecules.", "A label such as Fe1 counts that element's sites, in the structure's order.", "Our list of phases has no other structure of this formula, so none was compared.", "In a crystal of molecules, the gap in r²SCAN+rVV10 was typically 35 to 45% narrower than by G₀W₀ in our tests."], "structure": {"cell": {"a": 6.408, "b": 7.492, "c": 11.626, "alpha": 85.58, "beta": 74.52, "gamma": 77.53}, "sites": [["Fe", "2i", 0.135, 0.0032, 0.2306], ["Fe", "2i", 0.2942, 0.668, 0.2719], ["C", "2i", 0.0456, 0.5927, 0.3325], ["C", "2i", 0.092, 0.21, 0.1488], ["C", "2i", 0.1379, 0.0201, 0.7046], ["C", "2i", 0.163, 0.0979, 0.3575], ["C", "2i", 0.3453, 0.7009, 0.4096], ["C", "2i", 0.467, 0.4518, 0.2388], ["O", "2i", 0.0607, 0.3482, 0.0995], ["O", "2i", 0.116, 0.4591, 0.6313], ["O", "2i", 0.1775, 0.1634, 0.4403], ["O", "2i", 0.3157, 0.0388, 0.6625], ["O", "2i", 0.3782, 0.7223, 0.4991], ["O", "2i", 0.4249, 0.691, 0.7825], ["Se", "2i", 0.2347, 0.774, 0.0828], ["Se", "2i", 0.5059, 0.8634, 0.147]], "relaxed_in": "r²SCAN+rVV10", "before_relaxation": {"source": "a measured one from the Crystallography Open Database", "space_group": "P-1", "cell": {"a": 6.585, "b": 7.704, "c": 11.779, "alpha": 84.27, "beta": 75.14, "gamma": 77.72}, "sites": [["Fe", "2i", 0.1354, 0.0061, 0.2276], ["Fe", "2i", 0.291, 0.6767, 0.269], ["C", "2i", 0.0473, 0.6006, 0.3306], ["C", "2i", 0.0994, 0.2112, 0.1429], ["C", "2i", 0.1367, 0.013, 0.7089], ["C", "2i", 0.164, 0.0938, 0.3548], ["C", "2i", 0.347, 0.7018, 0.4076], ["C", "2i", 0.4654, 0.4623, 0.2339], ["O", "2i", 0.0704, 0.3469, 0.0919], ["O", "2i", 0.1064, 0.4525, 0.6315], ["O", "2i", 0.1804, 0.1555, 0.4345], ["O", "2i", 0.3104, 0.0284, 0.6677], ["O", "2i", 0.3773, 0.7186, 0.4955], ["O", "2i", 0.4287, 0.6718, 0.7871], ["Se", "2i", 0.2278, 0.7881, 0.084], ["Se", "2i", 0.4934, 0.8717, 0.1467]]}}, "values": {"formation_energy_eV_per_atom": -0.646, "energy_above_hull_meV_per_atom": 285, "cohesive_energy_eV_per_atom": 5.56, "band_gap_eV": 2.4, "gap_is_direct": false, "least_direct_gap_eV": 2.41, "density_g_per_cm3": 2.77, "volume_Å3_per_atom": 16.41, "magnetic_order": "none", "dimensions_of_bonding": 0, "is_polar": false, "nearest_neighbours_Å": {"C–O": 1.14, "Fe–C": 1.75, "Se–Se": 2.3}, "neighbours": {"Fe1 and Fe2": "3 C at 1.75 to 1.76 Å, 2 Se at 2.35 to 2.39 Å and 1 Fe at 2.56 Å", "C1, C2, C3, C4, C5 and C6": "1 O at 1.14 to 1.15 Å and 1 Fe at 1.75 to 1.76 Å (O–C–Fe 177 to 180°)", "O1, O2, O3, O4, O5 and O6": "1 C at 1.14 to 1.15 Å", "Se1 and Se2": "1 Se at 2.30 Å and 2 Fe at 2.35 to 2.39 Å"}, "lowest_mixture_of_other_formulas": [{"formula": "Fe2O3", "space_group": "R-3c", "share_of_atoms": 0.312, "formation_energy_eV_per_atom": -1.735, "structure_is_from": "the Materials Project"}, {"formula": "CO2", "space_group": "Pa-3", "share_of_atoms": 0.281, "formation_energy_eV_per_atom": -1.384, "structure_is_from": "the Materials Project"}, {"formula": "C", "share_of_atoms": 0.281}, {"formula": "Se", "share_of_atoms": 0.125}], "energy_above_that_mixture_meV_per_atom": 285}, "measured": ["Measured at an unlisted temperature: a = 6.585 Å, b = 7.704 Å, c = 11.779 Å, α = 84.27°, β = 75.14° and γ = 77.72° (Campana et al., Inorganic Chemistry 18, 3060, 1979; COD 4343750). The relaxed volume is 6.8% smaller. In the measured cell, the relaxed fractional coordinates put every atom within 0.16 Å of its measured place.", "Measured: volume 17.62 Å³/atom (diffraction)."], "notes_on_the_results": {"notes": ["DFT reaches this structure both by itself and after a learned potential has taken the relaxation's first steps. No distortion of lower symmetry was looked for, except any that an order of spins or orbitals brings, so the crystal may be unstable against one.", "Its volume ends 7% smaller than in the measured structure from which it began. The calculation leaves out thermal and zero-point expansion.", "The strongest bonds, judged by their lengths, form separate Fe₂C₆O₆Se₂ groups, and the shortest contact between those is O–O at 2.90 Å.", "The formation energy is relative to ferromagnetic bcc Fe, graphite, O₂ molecules and trigonal Se.", "The relaxed crystal is itself among the listed phases, one from the Materials Project, and the Materials Project or the COD lists a sample in its space group.", "No lower state came from starting with parallel or opposed spins.", "The band gap is indirect, from the zone-boundary point k = (0, 0.5, 0) to the zone-boundary point k = (0.5, 0.5, 0.5). The least direct gap lies at the zone-boundary point k = (0.5, 0.5, 0.5). Here k is in the reciprocal axes of the conventional cell."]}, "run_times": {"relaxation_and_ground_state": ["The learned potential PET-OMat, first guess at the structure, which DFT may not use (32 atoms): 66 s on 4 vCPUs (AMD EPYC).", "r²SCAN+rVV10 single point (32 atoms, 18 k-points, spin-polarised): 21 s on 16 vCPUs (AMD EPYC).", "r²SCAN+rVV10 single point (32 atoms, 18 k-points, spin-polarised): 3 s on one H100 GPU.", "r²SCAN+rVV10 relaxation, 2 runs (32 atoms): 16 s (18 k-points, 9 steps) and 17 s (90 k-points, 2 steps) on 16 vCPUs (AMD EPYC).", "r²SCAN+rVV10 relaxation (32 atoms, 18 k-points, 2 steps): 3 s on one H100 GPU.", "r²SCAN+rVV10 relaxation (32 atoms, 12 k-points, 6 steps): 24 s on 4 vCPUs (Intel Xeon 6975P-C).", "r²SCAN+rVV10 single point, 7 runs (light settings): from 8 s (32 atoms, 18 k-points) to 83 s (32 atoms, 60 k-points, spin-polarised) on 16 vCPUs, summing to 5.0 min.", "r²SCAN+rVV10 single point with band energies, 2 runs (32 atoms, 18 k-points): 3 s (bands at 39 k-points) and 3 s (bands at 105 k-points) on one H100 GPU.", "Together these used 1.7 vCPU-hours and 13 s of an H100."]}}